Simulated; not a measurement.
{"property": "core-level binding energies and their shifts (XPS)", "surface": "bare CoSi₂(111), ending in a Si–Co–Si trilayer", "species": "HfI4 (hafnium tetraiodide), after a reaction on the surface. It is split into HfI3 (bonded to the surface's Co and Si) and I (bonded to the surface's Co and Si). Within the adsorbate 1 Hf–I bond opened.", "structure_from": "r²SCAN+rVV10 in our DFT code relaxed it, after a search with a learned potential. That search was for the whole adsorbate and met this product on the way, so other products may lie lower, and the barrier to it wasn't calculated. In that functional it lies at -2.88 eV from the clean slab and the free adsorbate.", "series": ["Core levels of the products of the adsorption of compounds of Hf on bare CoSi₂(111), ending in a Si–Co–Si trilayer, changing the ligands", "Core levels of the products of the adsorption of the compounds MI4 on bare CoSi₂(111), ending in a Si–Co–Si trilayer, changing the central atom M", "Core levels of the products of the adsorption of HfI4 on bare silicides and aluminides, changing the compound"], "slab": "The slab was cut from the bulk crystal, with 3 Si–Co–Si trilayers. The lowest is held at the bulk's places. Here its cell has 54 Si, 27 Co, Hf and 4 I in all, on 1.10 nm², which makes 0.91 of the added species per nm².", "definition": "A binding energy is the energy that takes one electron out of that atom's core shell, with the other electrons relaxed and the nuclei held, as in the main line of an X-ray photoelectron spectrum (XPS). It counts from the Fermi level. For a shift from a gas, the clean face's work function is added. A shift is this line less the other, so that a positive one is a higher binding energy. Its initial-state part is the change in the depth of the shell's Kohn–Sham level without a hole, and its final-state part is the rest, which is negative where the hole is better screened. Satellites, multiplets and vibrations are left out.", "method": "Plane-wave PAW DFT in VASP 6.6.1, in r²SCAN, RPBE and PBEsol, all on that one structure, with a cutoff of 450 eV, real-space projectors, Gaussian smearing of 0.15 eV, a shifted 3×3 mesh, and the Coulomb kernel cut off across the vacuum. The PAW files are Si_GW, Co, Hf_sv_GW and I. Each energy is the difference of two self-consistent total energies, with and without the hole (ΔSCF). The hole is spherical and has no spin, and the rest of the core is frozen. The runs have no spin. The electron goes to the Fermi level. Our own classical correction, for a charge and its mirror image with the calculated dipole, takes out the repulsion of the hole's periodic images. Charges are Bader's, from critic2, and count the hole's own. They're only a rough guide to a shift, since a hole makes its atom's basin swell, and the border between two atoms of one element moves easily. So a species' gain of Bader electrons overstates what the hole draws from the slab, most of all where its atom is bonded to the surface. A bond here is a distance within about 0.4 Å of the sum of two covalent radii.", "scale": "The calculation gives only differences, so each functional is made to match one measured line of each element, which no shift depends on: Hf 4f7/2 at 14.2 eV from the Fermi level in hafnium (as given by the X-Ray Data Booklet); I 3d5/2 at 627.56 eV in HI gas (as given by Beach, 1985); Si 2p3/2 at 107.1 eV in SiH4 gas (our estimate from the 107.3 eV that Ozaki et al., 2016 give for Si 2p, which we take for the doublet's centre); Co 2p3/2 at 778.06 eV from the Fermi level in CoTe₂ (as given by Shelke et al., 2025).", "known_errors": "Our lab check was on faces of metals, clean and with atoms or small molecules. r²SCAN missed 19 measured shifts of the substrate's own top atoms by 0.07 eV on average, or 20% of their mean size (RPBE by 0.06 eV and PBEsol by 0.06 eV), and by 0.1 at most, and had the right sign in 15 of the 15 of 0.2 eV or more. It missed 34 binding energies by 0.20 eV on average, or 0.05% (RPBE by 0.26 eV and PBEsol by 0.27 eV), and by 0.7 at most. In a change of those from one species or surface to another it missed by 0.29 eV, or 23% of the changes' mean size. That met our own marks. It had no case like this one, with such a species on this sort of substrate, so these values' errors may be larger. A transition metal's own line in a compound is less sure: r²SCAN missed 6 measured shifts of Ti, Cr, Fe and Co between gases by 0.45 eV on average, or 18% (HSE06 by 0.30 eV). The scale of Hf and Co is set in a metallic crystal, and carries over to other materials less well. On such scales r²SCAN's binding energies of gases were off from measurements by -0.1 to +0.1 eV for Sn, -1.2 to -0.3 eV for Ti, -1.1 to -0.3 eV for Cr, +0.3 to +0.4 eV for Fe and +0.2 to +0.9 eV for Co (at most 0.3%), and no other element was tested. A distance between such a line and another element's has that error too, and shifts between like compounds should be surer. On the molecules by which we chose the PAW files, r²SCAN's shifts differed on average from those of all-electron PySCF, whose whole core relaxes, by 0.04 eV for Hf (2%; 3 molecules; 0.25 eV in the final-state part alone), 0.05 eV for I (1%; 3 molecules; 0.32 eV in the final-state part alone), 0.18 eV for Si (7%; 6 molecules; 0.11 eV in the final-state part alone) and 0.04 eV for Co (5%; 2 molecules; 0.17 eV in the final-state part alone). In tests on Al, Cu or Ru, a line moved by 0.02 eV on average and 0.07 at most with the holes twice as far apart, at the same coverage (6 holes, in PBEsol); by 0.01 eV on average and 0.02 at most with a finer k-mesh (6 holes, in PBEsol); by 0.04 eV on average and 0.14 at most with a cutoff of 600 eV and exact projectors (6 holes, in r²SCAN). At the top of a tall species the holes' distance moved one by 0.11 eV. No thicker slab of a metal was tested. No shift of a surface species from a free molecule was checked against measurements, and such a one also has the error of the face's vacuum level. The lines are for this coverage, and include the field of the species in the other cells. In three PBEsol tests outside metals, a quarter of the coverage moved a line by 0.14 to 0.37 eV, or 14 to 27% of the species' change to the vacuum level. A line also depends on its structure: bonds 0.02 Å shorter moved one molecule's Hf 4f by 0.22 eV.", "not_calculated": "The lines of 2 further sorts of atom in or beside the species.", "substrate": {"about": "Its own lines are of a hole in a supercell of 81 atoms of the bulk crystal, at the slab's calculated lattice. The scales' crystals have lattices of their own, so even a pure metal's line can differ a little from the one that sets its scale.", "binding_energy_eV": {"Co 2p3/2": {"r²SCAN": 778.54, "RPBE": 778.61, "PBEsol": 778.59}, "Si 2p3/2": {"r²SCAN": 99.39, "RPBE": 99.5, "PBEsol": 99.58}}, "clean_face's_work_function_eV": {"r²SCAN": 5.29, "RPBE": 5.06, "PBEsol": 5.2}, "work_function_with_the_species_in_r²SCAN_eV": 5.02}, "lines": [{"line": "Hf 4f7/2", "atom": "Hf1", "which_is": "Hf in HfI3, bonded to 3 I, and to 4 Si and 3 Co of the surface", "atoms_like_it_with_itself": 1, "bond_lengths_ang": {"I": [2.74, 2.88, 2.89], "surface Si": [2.69, 2.76, 2.76, 3.05], "surface Co": [2.91, 2.93, 3.1]}, "height_over_the_clean_face's_outermost_heavy_atom_ang": 1.5, "binding_energy_eV": {"r²SCAN": 15.45, "RPBE": 15.32, "PBEsol": 15.28}, "shifts": [{"from": "free HfI4's Hf bonded to 4 I", "eV": {"r²SCAN": -2.55, "RPBE": -2.54, "PBEsol": -2.48}, "initial-state_part_in_r²SCAN_eV": -0.26, "final-state_part_in_r²SCAN_eV": -2.29}], "in_r²SCAN": {"bader_charge_without_and_with_the_hole_e": [1.79, 1.37], "species'_gain_of_bader_electrons_with_the_hole": 1.25, "correction_for_the_hole's_images_already_included_eV": 0.0}}, {"line": "I 3d5/2", "atom": "I2", "which_is": "I, bonded to Co and Si of the surface", "atoms_like_it_with_itself": 1, "bond_lengths_ang": {"surface Co": [2.66], "surface Si": [2.69]}, "height_over_the_clean_face's_outermost_heavy_atom_ang": 2.1, "binding_energy_eV": {"r²SCAN": 619.27, "RPBE": 619.35, "PBEsol": 619.37}, "shifts": [{"from": "free HfI4's I bonded to Hf", "eV": {"r²SCAN": -1.74, "RPBE": -1.82, "PBEsol": -1.75}, "initial-state_part_in_r²SCAN_eV": 0.8, "final-state_part_in_r²SCAN_eV": -2.54}], "in_r²SCAN": {"bader_charge_without_and_with_the_hole_e": [-0.3, 0.06], "species'_gain_of_bader_electrons_with_the_hole": 0.71, "correction_for_the_hole's_images_already_included_eV": 0.0}}, {"line": "I 3d5/2", "atom": "I3", "which_is": "I in HfI3, bonded to Hf, and to Si of the surface", "atoms_like_it_with_itself": 2, "bond_lengths_ang": {"Hf": [2.88], "surface Si": [2.75]}, "height_over_the_clean_face's_outermost_heavy_atom_ang": 2.7, "binding_energy_eV": {"r²SCAN": 619.22, "RPBE": 619.3, "PBEsol": 619.32}, "shifts": [{"from": "free HfI4's I bonded to Hf", "eV": {"r²SCAN": -1.79, "RPBE": -1.87, "PBEsol": -1.8}, "initial-state_part_in_r²SCAN_eV": 0.63, "final-state_part_in_r²SCAN_eV": -2.42}], "in_r²SCAN": {"bader_charge_without_and_with_the_hole_e": [-0.42, 0.02], "species'_gain_of_bader_electrons_with_the_hole": 0.72, "correction_for_the_hole's_images_already_included_eV": -0.01}}, {"line": "I 3d5/2", "atom": "I4", "which_is": "I in HfI3, bonded to Hf", "atoms_like_it_with_itself": 1, "bond_lengths_ang": {"Hf": [2.74]}, "height_over_the_clean_face's_outermost_heavy_atom_ang": 3.5, "binding_energy_eV": {"r²SCAN": 618.88, "RPBE": 619.0, "PBEsol": 619.01}, "shifts": [{"from": "free HfI4's I bonded to Hf", "eV": {"r²SCAN": -2.13, "RPBE": -2.17, "PBEsol": -2.11}, "initial-state_part_in_r²SCAN_eV": -0.11, "final-state_part_in_r²SCAN_eV": -2.02}], "in_r²SCAN": {"bader_charge_without_and_with_the_hole_e": [-0.49, 0.04], "species'_gain_of_bader_electrons_with_the_hole": 0.72, "correction_for_the_hole's_images_already_included_eV": -0.04}}, {"line": "Si 2p3/2", "atom": "Si5", "which_is": "surface Si bonded to 3 Co and 2 Si, and to I and Hf of the species", "atoms_like_it_with_itself": 2, "bond_lengths_ang": {"Co": [2.23, 2.26, 2.27], "Si": [2.55, 2.56], "species I": [2.74], "species Hf": [2.76]}, "height_over_the_clean_face's_outermost_heavy_atom_ang": 0.0, "binding_energy_eV": {"r²SCAN": 99.25, "RPBE": 99.34, "PBEsol": 99.44}, "shifts": [{"from": "the substrate's own line", "eV": {"r²SCAN": -0.14, "RPBE": -0.16, "PBEsol": -0.13}, "initial-state_part_in_r²SCAN_eV": -0.05, "final-state_part_in_r²SCAN_eV": -0.09}], "in_r²SCAN": {"bader_charge_without_and_with_the_hole_e": [0.41, -0.46], "correction_for_the_hole's_images_already_included_eV": 0.0}}, {"line": "Co 2p3/2", "atom": "Co6", "which_is": "surface Co bonded to 7 Si, and to I of the species", "atoms_like_it_with_itself": 1, "bond_lengths_ang": {"Si": "2.27 to 2.36", "species I": [2.66]}, "height_over_the_clean_face's_outermost_heavy_atom_ang": -0.5, "binding_energy_eV": {"r²SCAN": 778.31, "RPBE": 778.37, "PBEsol": 778.37}, "shifts": [{"from": "the substrate's own line", "eV": {"r²SCAN": -0.23, "RPBE": -0.24, "PBEsol": -0.22}, "initial-state_part_in_r²SCAN_eV": -0.1, "final-state_part_in_r²SCAN_eV": -0.13}], "in_r²SCAN": {"bader_charge_without_and_with_the_hole_e": [-0.89, -0.63], "correction_for_the_hole's_images_already_included_eV": 0.0}}, {"line": "Si 2p3/2", "atom": "Si7", "which_is": "surface Si bonded to 4 Co and 3 Si, and to Hf of the species", "atoms_like_it_with_itself": 1, "bond_lengths_ang": {"Co": [2.23, 2.3, 2.3, 2.31], "Si": [2.56, 2.57, 2.61], "species Hf": [3.05]}, "height_over_the_clean_face's_outermost_heavy_atom_ang": -1.5, "binding_energy_eV": {"r²SCAN": 99.31, "RPBE": 99.42, "PBEsol": 99.5}, "shifts": [{"from": "the substrate's own line", "eV": {"r²SCAN": -0.08, "RPBE": -0.08, "PBEsol": -0.08}, "initial-state_part_in_r²SCAN_eV": -0.02, "final-state_part_in_r²SCAN_eV": -0.06}], "in_r²SCAN": {"bader_charge_without_and_with_the_hole_e": [0.58, -0.47], "correction_for_the_hole's_images_already_included_eV": 0.0}}, {"line": "Co 2p3/2", "atom": "Co8", "which_is": "surface Co bonded to 7 Si, and to Hf of the species", "atoms_like_it_with_itself": 3, "bond_lengths_ang": {"Si": "2.25 to 2.37", "species Hf": [2.91]}, "height_over_the_clean_face's_outermost_heavy_atom_ang": -0.6, "binding_energy_eV": {"r²SCAN": 778.45, "RPBE": 778.5, "PBEsol": 778.49}, "shifts": [{"from": "the substrate's own line", "eV": {"r²SCAN": -0.09, "RPBE": -0.11, "PBEsol": -0.1}, "initial-state_part_in_r²SCAN_eV": 0.06, "final-state_part_in_r²SCAN_eV": -0.15}], "in_r²SCAN": {"bader_charge_without_and_with_the_hole_e": [-1.06, -0.78], "range_of_the_like_atoms'_initial-state_shifts_from_this_one_eV": [-0.11, 0.01], "correction_for_the_hole's_images_already_included_eV": 0.0}}], "agreement_of_the_functionals": {"shifts_whose_sign_they_agree_on": 6, "shifts_whose_sign_they_disagree_on": 0, "other_shifts_within_0.1_eV_of_zero_in_one_or_more": 2, "their_mean_span": "0.04 eV, or 4% of the shifts' mean size"}, "clean_face's_top_atoms'_binding_energies_in_r²SCAN_eV": ["Si bonded to 3 Co and 3 Si, 0.0 Å deep: 98.54", "Co bonded to 7 Si, 0.7 Å deep: 778.24", "Si bonded to 4 Co and 3 Si, 1.4 Å deep: 99.23", "Si bonded to 4 Co, 2.9 Å deep: 99.33"], "structure": {"about": "In Å, with z along the outward normal. The atoms with lines are numbered, and the rest of the species and the slab's nearest atoms follow.", "cell_ang": [[11.259, 0.0, 0.0], [-5.629, 9.75, 0.0], [0.0, 0.0, 22.0]], "atoms": ["Hf1 0.00 0.00 0.00", "I2 -3.73 -3.89 0.56", "I3 0.35 -2.61 1.17", "I4 -1.69 0.90 1.96", "Si5 2.03 1.06 -1.55", "Co6 -3.71 -4.39 -2.05", "Si7 0.05 -0.04 -3.05", "Co8 0.05 2.05 -2.06", "I 2.38 1.14 1.17", "Co 0.06 -0.04 -5.28", "Co 3.83 2.13 -2.31", "Si -0.02 4.22 -1.51", "Co 1.91 -1.10 -2.18", "Si -1.76 -5.49 -1.69", "Si -1.95 1.12 -1.49", "Co -1.76 -1.08 -2.07", "Si -5.56 -3.29 -2.94", "Si -3.74 -6.54 -2.92", "Si -1.86 -3.25 -2.91", "Si -3.70 -4.38 -4.41", "Si -3.67 -2.11 -1.46", "Si 0.06 2.12 -4.44", "Si -1.80 3.19 -2.99", "Si -1.81 -1.12 -4.44", "Si 3.83 -0.07 -2.96", "Si 1.94 -1.13 -4.50", "Si 0.08 -2.29 -1.55"]}, "run_times": ["the ground state of a slab in VASP, in PBEsol and then RPBE and then r²SCAN (86 atoms): 3,796 s on 16 vCPUs (AMD EPYC).", "a core hole of a slab in VASP, in PBEsol and then RPBE and then r²SCAN, 8 runs (86 atoms): 1,210 to 3,044 s each on 16 vCPUs (AMD EPYC, Intel Xeon)."]}